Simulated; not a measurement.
{"formula": "C4H14Cl2NO8Sm", "space_group": "P2_1", "property": "band gap under pressure", "method": {"name": "r²SCAN+rVV10, from cells of slightly less and more volume with the shape and atoms relaxed, at 0 K", "program": "our DFT code", "known_error": "In our tests of r²SCAN on nine mostly stiff crystals without moments, the gap's dE/d ln V was on average 1.0 eV from the measured one and its dE/dP 7 meV per GPa, though a soft crystal's error per GPa can be many times that; none of those tests used our PAW files with 4f in the core."}, "notes": ["Its molecules, chains or layers are only weakly bound to one another, so the modulus, and any slope per GPa, is rough.", "With 4f held in the core, the band edges are those of the other electrons, and the real crystal may have a 4f level between them.", "The remaining notes are on the crystal's structure and ground state.", "Sm is calculated as trivalent, with its 4f electrons held in the core, so their moment and levels are left out. Its PAW file is pslibrary's, regenerated with an added f projector that was set by agreement with VASP.", "Sm's empty 4f level may really lie below the conduction band, and narrow the gap.", "The gap in r²SCAN+rVV10 is usually too narrow, unless a real 4f level lies inside it."], "caution": "Some of these results are doubtful; see the notes after them.", "structure": {"cell": {"a": 9.019, "b": 7.321, "c": 9.201, "beta": 91.35}, "sites": [["N", "2a", 0.156, 0.0162, 0.2838], ["H", "2a", 0.0613, 0.0211, 0.2182], ["H", "2a", 0.1228, 1.0145, 0.3903], ["H", "2a", 0.1569, 0.7349, 0.2577], ["H", "2a", 0.1667, 0.4221, 0.2597], ["H", "2a", 0.1839, 0.7203, 0.6525], ["H", "2a", 0.1706, 0.0345, 0.6852], ["H", "2a", 0.2212, 0.1289, 0.2672], ["H", "2a", 0.2194, 0.4095, 0.0978], ["H", "2a", 0.2066, 0.8813, 0.0184], ["H", "2a", 0.2443, 0.5835, 0.7702], ["H", "2a", 0.2391, 0.3486, 0.4854], ["H", "2a", 0.2331, 0.1751, 0.7984], ["H", "2a", 0.3402, 0.7175, 0.068], ["H", "2a", 0.3837, 0.2609, 0.5584], ["Sm", "2a", 0.4837, 0.8846, 0.717], ["C", "2a", 0.2376, 0.8458, 0.2499], ["C", "2a", 0.2967, 0.8516, 0.0969], ["C", "2a", 0.3575, 0.8114, 0.3666], ["C", "2a", 0.4191, 0.9905, 0.0764], ["O", "2a", 0.254, 0.4043, 0.2001], ["O", "2a", 0.2617, 0.073, 0.7361], ["O", "2a", 0.2747, 0.6768, 0.7004], ["O", "2a", 0.3426, 0.3178, 0.4703], ["O", "2a", 0.3534, 0.9016, 0.4813], ["O", "2a", 0.4483, 0.0998, 0.1791], ["O", "2a", 0.4517, 0.6895, 0.3388], ["O", "2a", 0.4849, 0.9897, 0.9577], ["Cl", "2a", 0.0088, 0.3976, 0.425], ["Cl", "2a", 0.1253, 0.3962, 0.8969]], "relaxed_in": "r²SCAN+rVV10", "starting_structure": "a measured one from the Crystallography Open Database"}, "values": {"gap_slope_with_pressure_meV_per_GPa": 15.9, "gap_slope_with_log_volume_eV": -0.34, "least_direct_gap_slope_with_log_volume_eV": -0.47, "hydrostatic_bulk_modulus_GPa": 21.3}, "ground_state": {"method": "r²SCAN+rVV10", "program": "our DFT code", "energy_above_hull_meV_per_atom": 59, "band_gap_eV": 5.43, "magnetic_order_without_4f_moments": "none"}, "notes_on_the_results": {"notes": ["With 2% less and more volume (steps of 0.02 in ln V), and the shape and atoms relaxed, the pressure changes by +0.49 and −0.36 GPa, which is a bulk modulus of 21.3 GPa. Each 1% of volume changes a by 0.17%, b by 0.76% and c by 0.07%, and the angles too.", "The r²SCAN+rVV10 gap changes by +4 meV when squeezed and by −10 meV when stretched, so dE/d ln V is −0.34 eV and dE/dP is 15.9 meV per GPa. The two sides differ, so that slope is rough.", "The least direct gap changes by +6 meV when squeezed and by −13 meV when stretched, so its dE/d ln V is −0.47 eV and its dE/dP is 22.0 meV per GPa. The two sides differ, so that slope is rough.", "A slope of under 1 eV in the volume is within the method's error, so even its sign is unsure.", "The remaining notes are on the crystal's structure and ground state.", "Its volume ends 5% smaller than in the measured structure from which it began. The calculation leaves out thermal and zero-point expansion."]}, "run_times": {"this_property": ["Our DFT code, r²SCAN+rVV10 relaxation in a fixed cell, 9 runs (60 atoms, 75 k-points): from 44 s (1 step) to 2.5 min (8 steps) on 16 vCPUs (AMD EPYC), summing to 17 min.", "Our DFT code, r²SCAN+rVV10 single point with band energies, 3 runs (60 atoms): from 30 s (16 k-points, bands at 42 k-points) to 34 s (3×3×3 k-mesh, bands at 41 k-points) on 16 vCPUs (AMD EPYC), summing to 98 s.", "Together these used 4.9 vCPU-hours."]}}